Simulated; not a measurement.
{"formula": "C17H22O5S", "space_group": "P1", "property": "spin–orbit splittings at the band edges", "method": {"name": "r²SCAN with spin–orbit coupling", "program": "dft", "known_error": "In our tests on 11 semiconductors with no atom heavier than tellurium, r²SCAN's split-off energies were typically 5% under the measured ones (in Carrier and Wei, arXiv:cond-mat/0403409), while its gaps are usually too narrow, and its spin splittings have had only one test against measurement (Sakano et al., arXiv:1205.3005)."}, "notes": ["The bands, and so the gap, were made self-consistent with spin–orbit coupling, with no atom moved.", "Coordinates of k are in the reciprocal axes of the conventional cell.", "The remaining notes are on the crystal's structure and ground state.", "In a crystal of molecules, the gap in r²SCAN+rVV10 was typically 35 to 45% narrower than by G₀W₀ in our tests."], "structure": {"cell": {"a": 7.468, "b": 8.1, "c": 8.344, "alpha": 110.19, "beta": 100.9, "gamma": 115.61}, "sites": [["C", "1a", 0, 0, 0], ["C", "1a", -0.0017, 0.0728, 0.1761], ["C", "1a", 0.0566, 0.6261, 0.4395], ["C", "1a", 0.1102, 0.6673, 0.1113], ["C", "1a", 0.1949, 0.9852, 0.7859], ["C", "1a", 0.1962, 0.0615, 0.9778], ["C", "1a", 0.1953, 0.2033, 0.3352], ["C", "1a", 0.2216, 0.5836, 0.2036], ["C", "1a", 0.2632, 0.6686, 0.4091], ["C", "1a", 0.3711, 0.3788, 0.663], ["C", "1a", 0.3892, 0.1946, 0.1349], ["C", "1a", 0.3898, 0.2642, 0.3133], ["C", "1a", 0.6284, 0.9535, 0.5803], ["C", "1a", 0.6174, 0.9021, 0.0518], ["C", "1a", 0.7812, 0.1833, 0.6615], ["C", "1a", 0.9064, 0.6232, 0.1427], ["C", "1a", 0.9362, 0.7019, 0.3443], ["H", "1a", 0.0332, 0.873, 0.4122], ["H", "1a", 0.0736, 0.6024, 0.9628], ["H", "1a", 0.0856, 1.0028, 0.696], ["H", "1a", 0.1206, 0.4128, 0.1354], ["H", "1a", 0.2173, 0.8377, 0.1768], ["H", "1a", 0.3332, 0.6001, 0.4694], ["H", "1a", 0.3577, 0.0712, 0.792], ["H", "1a", 0.3246, 0.4045, 0.781], ["H", "1a", 0.3751, 0.623, 0.1885], ["H", "1a", 0.4466, 0.2893, 0.6592], ["H", "1a", 0.4859, 0.5289, 0.6761], ["H", "1a", 0.5418, 0.2478, 0.1191], ["H", "1a", 0.5425, 0.3695, 0.434], ["H", "1a", 0.494, 0.8977, 0.1043], ["H", "1a", 0.585, 0.7454, 0.9777], ["H", "1a", 0.6182, 0.9684, 0.9574], ["H", "1a", 0.7219, 0.2734, 0.7365], ["H", "1a", 0.8022, 0.2168, 0.5478], ["H", "1a", 0.7804, 0.654, 0.3548], ["H", "1a", 0.8505, 0.8956, 0.8766], ["H", "1a", 0.938, 0.2293, 0.7534], ["H", "1a", 0.9535, 0.4552, 0.3758], ["O", "1a", 0.1761, 0.2636, 0.501], ["O", "1a", 0.4196, 0.8932, 0.5052], ["O", "1a", 0.6829, 0.8322, 0.5785], ["O", "1a", 0.7295, 0.5289, 0.0163], ["O", "1a", 0.8174, 0.0311, 0.2109], ["S", "1a", 0.0923, 0.7058, 0.6823]], "relaxed_in": "r²SCAN+rVV10", "starting_structure": "a measured one from the Crystallography Open Database"}, "values": {"r²SCAN_gap_without_the_coupling_eV": 3.57, "r²SCAN_gap_with_the_coupling_eV": 3.57, "valence_top_at": "near k = (0.33, 0.31, −0.48)", "conduction_bottom_at": "near k = (0.13, 0.17, −0.54)", "valence_spin_splitting_meV": 1, "conduction_spin_splitting_meV": 1}, "ground_state": {"method": "r²SCAN+rVV10", "program": "dft", "energy_above_hull_meV_per_atom": 178, "magnetic_order": "none"}, "notes_on_the_results": {"notes": ["Without the coupling, neither edge is a threefold level that lies clear of the other bands, so no split-off energy is given.", "Spins at the valence edge: the band's two branches lie within 1 meV of each other. The edge is a valley away from the k-points at which time reversal makes them meet, so it has no linear coefficient.", "Spins at the conduction edge: the band's two branches lie within 1 meV of each other. The edge is a valley away from the k-points at which time reversal makes them meet, so it has no linear coefficient."]}, "run_times": {"this_property": ["r²SCAN single point, 2 runs (45 atoms): 10 s (3×3×3 k-mesh) and 24 s (5×5×5 k-mesh) on 16 vCPUs (AMD EPYC).", "r²SCAN single point with band energies, 2 runs (45 atoms, 3×3×3 k-mesh): 23 s (bands at 125 k-points) and 23 s (bands at 55 k-points) on 16 vCPUs (AMD EPYC).", "r²SCAN+SOC single point with band energies (45 atoms, 3×3×3 k-mesh, with a search for the band edges over many further k-points): 2.1 min on 16 vCPUs (AMD EPYC).", "Together these used 54 vCPU-minutes."]}}